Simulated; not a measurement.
{"formula": "HfSi2O6", "space_group": "C2/c", "property": "refractive index and optical absorption", "method": {"name": "r²SCAN by independent particles, moved to HSE06's gap, without excitons, local fields, phonons or spin–orbit coupling", "program": "dft", "known_error": "In our tests on 54 crystals with direct gaps over 1.2 eV, it missed the refractive index measured below the gap by 3% on average, while Abbe numbers were about a quarter too high, and absorption near the edge was often only half the measured."}, "notes": ["The onsets share the error of HSE06's gap. In our tests on 19 crystals other than halides to which it gave over 6 eV, HSE06 missed the measured gap, mostly an edge of absorption, by 0.65 eV on average, and was usually too narrow.", "The remaining notes are on the crystal's structure and ground state.", "The gap in r²SCAN is typically 20 to 30% too narrow, by our tests."], "caution": "Some of these results are doubtful; see the notes after them.", "structure": {"cell": {"a": 9.849, "b": 9.136, "c": 5.369, "beta": 109.33}, "sites": [["Hf", "4e", 0, 0.1151, 0.25], ["Si", "8f", 0.2007, 0.4197, 0.2424], ["O", "8f", 0.1218, 0.0649, 0.6415], ["O", "8f", 0.1444, 0.2534, 0.2117], ["O", "8f", 0.1441, 0.4996, 0.9586]], "relaxed_in": "r²SCAN", "starting_structure": "a calculated one from the Alexandria database"}, "values": {"refractive_index_at_long_wavelengths": 1.69, "electronic_permittivity": 2.84, "refractive_index_at_589_nm": 1.7, "refractive_index_at_589_nm_by_polarisation": {"at 4° from c": 1.68, "along b": 1.7, "nearly perpendicular to the bc plane": 1.72}, "birefringence_at_long_wavelengths": 0.043, "birefringence_at_589_nm": 0.046, "abbe_number": 65, "onset_of_direct_absorption_at_1_per_μm_eV": 7.53, "onset_above_band_gap_eV": 0.09, "onset_of_direct_absorption_at_10_per_μm_eV": 7.59, "direct_absorption_at_589_nm_per_μm": 0, "efficiency_of_an_ideal_solar_cell_0.5_μm_thick_by_direct_absorption_percent": 0.0}, "ground_state": {"method": "r²SCAN", "program": "dft", "energy_above_hull_meV_per_atom": 50, "magnetic_order": "none"}, "notes_on_the_results": {"notes": ["Every transition is moved up by 1.19 eV, which makes the least direct gap 7.52 eV, as in HSE06. The band gap in HSE06 is 7.44 eV, and without phonons nothing is absorbed between the two.", "The transition across r²SCAN's least direct gap, at Γ, is weak: its Kane energy 2|p|²/m is 0.10 eV, as a mean over polarisations. The first transition at that point whose mean Kane energy is 1 eV or more lies 0.88 eV higher. But absorption is strong just above that gap, so the transition across the least direct gap doesn't describe the edge.", "The polarisations' onsets lie close together: their spread, from where one reaches 1 per μm to where all do, is 0.06 eV.", "Up to 15 eV, the mean ε₂, smoothed, has peaks of 2.9 at 8.2 eV, 3.6 at 13.1 eV and 3.1 at 14.0 eV."]}, "run_times": {"this_property": ["HSE06 single point with band energies (18 atoms, 24 k-points, bands at 3 k-points): 34 s on 16 vCPUs (AMD EPYC).", "r²SCAN single point with independent-particle optics, 2 runs (18 atoms, 75 k-points): 23 s (1 k-point for the optics, 46 empty bands) and 5.3 min (65 empty bands) on 4 vCPUs (AMD EPYC).", "Together these used 32 vCPU-minutes."]}}